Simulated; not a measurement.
{"formula": "Ce2AcUO8", "space_group": "Pmmm", "property": "band gap", "method": {"name": "HSE06, without phonons or spin–orbit coupling", "program": "dft", "known_error": "We have no test on such magnets, and in our tests on four magnetic dioxides of actinides HSE06 missed the measured gap by 0.3 eV on average."}, "notes": ["Whether the gap is direct is judged in the zone of the magnetic cell, which is twice as large as the crystal's primitive cell and folds its bands.", "HSE06 with spin–orbit coupling isn't set up here for magnets.", "Spin–orbit coupling, which is left out, splits a partly filled f shell, and may change this gap markedly.", "The remaining notes are on the crystal's structure and ground state.", "The ground state's moments on uranium are the spins alone, without the orbital moments that spin–orbit coupling brings. The real moments on uranium, and their order, may be quite different, or they may vanish.", "r²SCAN+U can choose the wrong magnetic order, or give one to a crystal that really has none."], "values": {"band_gap_eV": 2.12, "gap_type": "indirect", "least_direct_gap_eV": 2.22, "band_gap_with_spin_orbit_eV": null, "sizes_of_the_largest_moments_within_atomic_spheres_μB": {"U": 0.88}}, "structure": {"cell": {"a": 4.041, "b": 5.512, "c": 7.615}, "sites": [["Ce", "2q", 0, 0, 0.2553], ["Ac", "1f", 0.5, 0.5, 0], ["U", "1h", 0.5, 0.5, 0.5], ["O", "2m", 0, 0.2286, 0], ["O", "2n", 0, 0.2613, 0.5], ["O", "4v", 0.5, 0.2472, 0.2788]], "relaxed_in": "r²SCAN+U (U = 1 eV on Ce and 1 eV on uranium)", "starting_structure": "a calculated one from the Alexandria database"}, "ground_state": {"method": "r²SCAN+U", "program": "dft", "energy_above_hull_meV_per_atom": 49, "band_gap_eV": 0.78, "band_gap_with_spin_orbit_eV": 0.6, "magnetic_order": "antiferromagnetic"}, "run_times": {"this_property": ["HSE06 single point with band energies, 2 runs (24 atoms, 16 k-points, bands at 1 k-point, spin-polarised): 2.2 to 2.9 min each on 32 vCPUs (Intel Xeon).", "PBEsol+U single point, 2 runs (24 atoms, 9 k-points, spin-polarised): 18 to 25 s each on 4 vCPUs (AMD EPYC).", "PBEsol+U search for the lowest filling of the orbitals (24 atoms, 9 k-points, spin-polarised, light settings): 96 s on 4 vCPUs (AMD EPYC).", "Together these used 2.9 vCPU-hours."]}}